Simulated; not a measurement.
{"formula": "La2Mg15In2", "space_group": "R-3m", "property": "relaxed structure and formation energy", "method": {"name": "r²SCAN", "program": "dft", "known_error": "On alloys and other crystals with few anions or none in our tests, it missed measured formation enthalpies by 0.05 eV per atom and volumes by 1.5% on average. Its competing phases and elements may have used any of our builds. Put on one zero, their energies agreed within 0.13 meV per atom in nine of ten, but about one magnetic run in fifty ended in another state."}, "notes": ["A learned potential took the relaxation's first steps, and DFT finished it. No distortion of lower symmetry was looked for, except any that an order of spins or orbitals brings, so the crystal may be unstable against one.", "The hull is built from a list of measured and predicted phases of these elements, in the same method. Most of those were relaxed by a learned potential and then loosely by DFT, which in a few left the potential's cell as it was.", "The states at the Fermi level are averaged over about 0.1 eV.", "A label such as Mg1 counts that element's sites, in the structure's order.", "The formation energy is relative to double hcp La, hcp Mg and tetragonal In.", "Our list of phases has no other structure of this formula, so none was compared."], "values": {"formation_energy_eV_per_atom": -0.148, "energy_above_hull_meV_per_atom": 27, "cohesive_energy_eV_per_atom": 2.16, "band_gap_eV": 0.0, "states_at_fermi_level_per_eV_per_atom": 0.3, "unenhanced_sommerfeld_coefficient_mJ_per_K2_per_mol_of_atoms": 0.71, "density_g_per_cm3": 3.11, "volume_Å3_per_atom": 24.47, "magnetic_order": "none", "dimensions_of_bonding": 3, "is_polar": false, "nearest_neighbours_Å": {"Mg–Mg": 2.93, "In–In": 3.0, "La–In": 3.47}, "neighbours": {"La": "1 In at 3.47 Å and 18 Mg at 3.60 to 4.05 Å", "Mg1": "8 Mg (4 at 2.99 and 4 at 3.01 Å), 2 In at 3.15 Å and 2 La at 3.84 Å [icosahedron]", "Mg2": "8 Mg at 2.99 to 3.15 Å, 2 In at 3.46 Å and 2 La at 3.60 Å", "Mg3": "8 Mg at 2.93 to 3.15 Å, 1 In at 3.27 Å and 3 La (1 at 3.78, 1 at 3.80 and 1 at 4.05 Å) [distorted icosahedron]", "In": "1 In at 3.00 Å, 12 Mg (3 at 3.15, 3 at 3.27 and 6 at 3.46 Å) and 1 La at 3.47 Å"}, "lowest_mixture_of_other_formulas": [{"formula": "Mg", "share_of_atoms": 0.368}, {"formula": "LaMg12", "space_group": "I4/mmm", "share_of_atoms": 0.342, "formation_energy_eV_per_atom": -0.069, "structure_is_from": "the Materials Project"}, {"formula": "La3Mg4In4", "space_group": "Immm", "share_of_atoms": 0.289, "formation_energy_eV_per_atom": -0.523, "structure_is_from": "Alexandria"}], "energy_above_that_mixture_meV_per_atom": 27}, "structure": {"cell": {"a": 10.296, "c": 15.191}, "sites": [["La", "6c", 0, 0, 0.327], ["Mg", "9d", 0.5, 0, 0.5], ["Mg", "18f", 0.3027, 0, 0], ["Mg", "18h", 0.1632, 0.8368, 0.488], ["In", "6c", 0, 0, 0.0988]], "relaxed_in": "r²SCAN", "before_relaxation": {"source": "a calculated one from the Alexandria database", "space_group": "R-3m", "cell": {"a": 10.342, "c": 15.189}, "sites": [["La", "6c", 0, 0, 0.3266], ["Mg", "9d", 0.5, 0, 0.5], ["Mg", "18f", 0.3047, 0, 0], ["Mg", "18h", 0.1624, 0.8376, 0.4875], ["In", "6c", 0, 0, 0.0996]]}}, "notes_on_the_results": {"notes": ["The relaxed crystal is itself among the listed phases, one from Alexandria.", "No lower state came from starting with parallel or opposed spins."]}, "run_times": {"relaxation_and_ground_state": ["The learned potential PET-MAD, first guess at the structure, which DFT may not use (19 atoms): 12 s on 4 vCPUs (AMD EPYC).", "r²SCAN single point, 4 runs (19 atoms): from 14 s (80 k-points, light settings) to 24 s (3×3×3 k-mesh, spin-polarised) on 4 vCPUs (AMD EPYC), summing to 69 s.", "r²SCAN single point, 7 runs: from 11 s (19 atoms, 200 k-points) to 39 s (38 atoms, 64 k-points, spin-polarised, light settings) on 16 vCPUs (AMD EPYC), summing to 2.0 min.", "r²SCAN relaxation, 2 runs (19 atoms): 13 s (108 k-points, 5 steps) and 20 s (200 k-points, 4 steps) on 16 vCPUs (AMD EPYC).", "r²SCAN single point with band energies, 4 runs (19 atoms, 108 k-points): from 13 s (bands at 47 k-points) to 25 s (bands at 184 k-points) on 16 vCPUs (AMD EPYC), summing to 70 s.", "Together these used 65 vCPU-minutes."]}}